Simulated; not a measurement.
{"formula": "Li2V3SbO8", "space_group": "R-3m", "property": "magnetic ground state among collinear orders", "method": {"name": "r²SCAN+U (U = 1 eV on V)", "program": "dft", "known_error": "On oxides and halides with a U in our tests, it told rightly whether a magnet has a net moment or is an antiferromagnet in 158 of 184, missed measured ordered moments by 0.3 μB on average, and gave an order to 10 of 11 that really have none. Its competing phases and elements may have used any of our builds. Put on one zero, their energies agreed within 0.13 meV per atom in nine of ten, but about one magnetic run in fifty ended in another state."}, "notes": ["The moments are spins alone, and a site's is that within a sphere whose radius is about 0.4 of its atom's shortest bond.", "The values with spin–orbit coupling rest on a further run, with no atom moved and the spins started along c. All the others leave it out.", "In our tests on oxides, the gap in r²SCAN with a U missed measured ones by 0.5 eV on average, and was about as often too wide as too narrow."], "caution": "Some of these results are doubtful; see the notes after them.", "structure": {"cell": {"a": 5.918, "c": 15.035}, "sites": [["Li", "6c", 0, 0, 0.3694], ["V", "9d", 0.5, 0, 0.5], ["Sb", "3a", 0, 0, 0], ["O", "6c", 0, 0, 0.2342], ["O", "18h", 0.1514, 0.8486, 0.0842]], "relaxed_in": "r²SCAN+U (U = 1 eV on V)", "starting_structure": "a calculated one from the Materials Project"}, "values": {"magnetic_order": "antiferromagnetic", "kind_of_order_is_decided_in_this_method": true, "net_moment_μB_per_formula_unit": 0.0, "site_moments_μB": {"V": [1.52, -1.52]}, "with_spin_orbit": {"sizes_of_spin_moments_μB": {"V": 1.52}}, "without_it_on_the_same_k_points": {"sizes_of_spin_moments_μB": {"V": 1.52}}, "list_of_orders": [{"order": "the ground state's order (spins opposed in none of the V–V pairs at 2.96 Å, all at 5.29 Å and none at 5.92 Å)", "energy_meV_per_magnetic_atom": -11.7}, {"order": "parallel spins", "energy_meV_per_magnetic_atom": 0}, {"order": "spins opposed in 1/3 of the V–V pairs at 2.96 Å, 2/3 at 5.29 Å and 2/3 at 5.92 Å", "energy_meV_per_magnetic_atom": 4.8}, {"order": "spins opposed in 1/3 of the V–V pairs at 2.96 Å, 2/3 at 5.29 Å and 4/9 at 5.92 Å", "energy_meV_per_magnetic_atom": 5.0}]}, "ground_state": {"method": "r²SCAN+U", "program": "dft", "energy_above_hull_meV_per_atom": 10}, "notes_on_the_results": {"notes": ["By their coarse meshes of k-points, the list's energies can be several meV off.", "The crystal's relaxation began in space group P2/c with 28 atoms in the primitive cell, and ended within 0.03 Å of the higher symmetry of space group R-3m.", "Another structure of this formula, one from the Materials Project in space group P31c, lies 10 meV per atom below the crystal.", "Spins are parallel out to 5.13 Å, and opposed in all of the V–V pairs at 5.29 Å and in none at 5.92 Å. The spins form alternating (001) layers, 5.0 Å apart.", "This is the lowest state found from 19 collinear starts. The list's distances and energies, per V, are from rougher runs with fewer k-points, on the structure relaxed from parallel spins. With the two compared states relaxed and with the full k-points, this state lies 11.9 meV per V below parallel spins. The list leaves out further states, from +8.7 up.", "The electrons with a U may settle in several states, and this is the lowest that a search found in this cell."]}}